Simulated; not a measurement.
{"material": "amorphous SiO₂/largely crystalline HfO₂ with an oxide layer of 75% Be and 25% Ca", "family": "dipole layers between amorphous silica and largely crystalline hafnia", "design": {"dopant": "Be", "codopant": "Ca", "share": 25}, "added_cations_1e14_per_cm2": {"Be": 5.44, "Ca": 1.81}, "method": "Learned potentials made this structure. NEP89 quenched the two films, and PET-MAD relaxed them, and then, with every mass set to 25 u, melted the middle of the stack at 5000 K, held it at 3200 K for 4.5 ps, cooled it to 1400 K in 9 ps and then to 100 K, and relaxed it. r²SCAN at 500 eV (PAW, Γ point, dipole correction) then relaxed it for up to 12 steps, towards 0.12 eV/Å. Atoms tagged 0 stayed where the potentials put them, and those tagged 2 moved as one body. The undoped stacks' and crystalline oxides' values were calculated beforehand in the DFT code, with the same PAW files. A threshold shift is the vacuum step of a blank, which is the same stack with a layer of HfO₂, less this stack's.", "check_against_measurements": "This method missed its check: for six elements, differences between mean shifts were 0.32 V off, where 0.25 was allowed and predicting no change gives 0.44. That supports a large change's direction, and not its size. The other quantities are unchecked. No measured shift was compared for Be. No measured shift was compared for Ca.", "limits": "There is no silicon channel, gate metal or fixed charge, and the layer was put at the interface by hand. The potentials have no explicit long-range electrostatics. PET-MAD's energies favour large dipoles more than r²SCAN's do, so it probably exaggerates differences between layers. The slab's free faces can set its gap. The melt's height is fixed by an assumed volume for each oxide, which the added thickness mostly repeats.", "note": "This is one small glass. Its step scatters from glass to glass by 0.6 to 1.2 V, depending on the layer, so only the mean of many is a prediction. A state's shares are as the DFT code divides it among the atoms, and another division would give other shares.", "zero_of_the_shifts": "The blank only adds HfO₂ to HfO₂, which should shift nothing, yet its vacuum step lies 0.26 ± 0.05 V from that of the stack with no layer, for an unknown cause. So the zero of these shifts is unsure by about that much, and those from the blank were mostly more negative than the measured ones. This layer's mean shift is negative from the blank and positive from the stack with no layer, so the calculation doesn't show which way it moves a threshold.", "threshold_shift_of_all_cells_V": {"mean": -0.222, "standard_error": 0.069, "cells": 128, "mean_from_the_stack_with_no_layer": 0.042}, "r2SCAN": {"vacuum_step_hafnia_less_silica_eV": -2.249, "slab_gap_eV": 3.552, "highest_filled_state_shares": {"Si": 0.04, "O": 0.94, "Hf": 0.0, "Be": 0.0, "Ca": 0.02}, "lowest_empty_state_shares": {"Si": 0.0, "O": 0.39, "Hf": 0.61, "Be": 0.0, "Ca": 0.0}, "threshold_shift_V": 0.853, "largest_force_left_eV_per_angstrom": 0.117, "dopants": {"Be": {"effective_coordination_number": 3.17, "oxygen_bond_angstrom": 1.565, "share_of_its_oxygens_on_Si": 0.56, "share_of_its_oxygens_on_Hf": 0.38}, "Ca": {"effective_coordination_number": 4.13, "oxygen_bond_angstrom": 2.35, "share_of_its_oxygens_on_Si": 0.78, "share_of_its_oxygens_on_Hf": 0.22}}, "Si_O_Si_bridges": 43, "oxygens_on_one_Si": 10, "O_O_bonds": 0}, "structure_from_the_learned_potentials": {"cell_angstrom": [10.5, 10.5, 28.0], "elements": "Si O O Si O O O O O O O O O O Si O O O O Si O Si O Si O O O Si O O Si O Si Si O O O O O Si O O Si Si Si Si Si O O O O O O Si Si O O O Si Si Si Si O O O O O O Si Si O O O O Hf O O Hf Hf O O Hf O O O O O Hf Hf O O Hf Hf O O Hf O O O O O Hf O O O Hf Hf Hf O O Hf O O O Hf O O O O O O O O Hf O Hf Hf Hf Hf O O O O O O O O Hf Hf Hf Hf O O O O O O Be Be O O Be Ca Be O O O Be Ca Be", "tags": "1001111100110100100000001010110110011001000101000001100100111100111110012212212222211111122211212111212122211212122211221122112121112212122211111111111111111111", "positions_angstrom": [[5.584, 5.204, 10.106], [6.033, 1.217, 6.497], [3.886, 8.082, 8.813], [4.431, 3.74, 13.545], [0.57, 0.935, 12.814], [1.552, 8.65, 13.914], [10.119, 0.402, 10.124], [7.096, 4.722, 10.426], [4.447, 2.524, 8.224], [1.002, 2.716, 5.461], [3.243, 3.027, 12.606], [7.632, 2.233, 11.465], [8.086, 0.843, 8.183], [1.573, 7.378, 9.898], [3.244, 1.565, 8.754], [6.092, 9.52, 8.03], [0.727, 6.703, 12.112], [9.304, 9.105, 8.232], [6.905, 5.936, 6.226], [1.547, 9.244, 6.064], [5.449, 5.414, 8.476], [9.769, 4.477, 8.693], [0.288, 3.91, 7.593], [2.596, 6.413, 6.187], [8.065, 7.555, 12.2], [10.462, 9.365, 5.785], [7.91, 9.574, 10.319], [6.982, 0.121, 7.2], [4.205, 5.317, 13.278], [4.607, 3.985, 10.529], [2.14, 1.703, 6.075], [2.193, 4.783, 10.86], [4.52, 6.734, 12.574], [4.805, 9.402, 9.0], [7.857, 9.764, 6.131], [9.037, 3.29, 9.491], [3.148, 7.469, 12.101], [8.753, 5.523, 8.003], [1.642, 5.239, 5.589], [3.157, 3.473, 11.037], [5.622, 3.816, 6.325], [9.032, 7.354, 6.168], [8.516, 5.862, 6.439], [7.929, 9.082, 11.889], [4.952, 2.414, 6.673], [0.151, 10.445, 11.612], [9.152, 8.893, 6.597], [4.192, 6.049, 6.168], [2.104, 0.169, 5.523], [2.278, 7.878, 5.482], [9.487, 4.816, 5.578], [2.701, 2.182, 10.154], [1.289, 9.309, 11.441], [5.515, 5.344, 6.84], [2.284, 7.912, 8.565], [5.153, 9.355, 10.55], [2.138, 6.531, 7.742], [2.01, 1.713, 7.711], [8.861, 10.299, 9.245], [1.693, 8.063, 12.434], [1.153, 6.005, 10.66], [8.201, 3.63, 10.835], [3.814, 0.082, 8.591], [1.738, 9.137, 7.668], [10.41, 5.372, 9.886], [9.322, 9.855, 12.444], [5.284, 6.432, 11.135], [5.192, 1.315, 11.376], [5.272, 10.308, 11.852], [0.465, 4.179, 6.003], [3.65, 2.209, 5.726], [4.124, 10.005, 12.947], [7.141, 10.241, 22.473], [1.893, 3.23, 22.49], [7.328, 8.669, 18.412], [1.893, 10.235, 22.478], [4.336, 6.727, 22.539], [2.057, 8.62, 18.422], [5.765, 3.23, 20.999], [9.58, 3.234, 22.536], [7.14, 3.238, 22.466], [0.52, 10.236, 21.007], [9.582, 6.738, 22.53], [10.081, 10.014, 15.064], [9.012, 8.258, 17.444], [0.708, 10.251, 18.832], [6.124, 4.901, 16.753], [4.605, 3.213, 16.98], [7.261, 4.816, 18.406], [1.893, 6.738, 22.489], [4.336, 3.225, 22.534], [0.522, 3.237, 21.016], [2.089, 4.867, 18.412], [8.598, 1.428, 16.611], [9.906, 4.985, 20.721], [4.647, 10.3, 17.082], [1.929, 8.483, 20.527], [5.869, 1.492, 16.867], [5.982, 10.242, 18.854], [3.692, 5.296, 17.275], [7.177, 8.485, 20.522], [10.292, 6.764, 16.884], [9.904, 8.486, 20.715], [1.057, 6.751, 18.768], [1.932, 4.988, 20.534], [8.435, 8.486, 22.104], [3.185, 1.478, 22.112], [7.289, 1.497, 18.318], [3.235, 10.289, 18.565], [7.179, 4.993, 20.518], [2.078, 1.503, 18.341], [4.336, 10.228, 22.537], [8.942, 5.488, 17.64], [9.582, 10.236, 22.53], [8.432, 1.485, 22.101], [7.176, 1.486, 20.515], [3.356, 1.453, 16.716], [6.239, 6.723, 18.718], [9.904, 1.489, 20.717], [4.649, 1.479, 20.715], [3.257, 3.173, 18.538], [0.857, 4.887, 16.829], [4.654, 4.982, 20.724], [3.185, 8.477, 22.112], [5.948, 3.215, 18.835], [5.114, 6.742, 16.913], [8.432, 4.985, 22.104], [9.938, 10.308, 17.075], [5.766, 10.231, 21.004], [0.775, 3.274, 18.91], [9.059, 3.659, 15.445], [8.698, 1.581, 13.883], [1.929, 1.49, 20.527], [4.653, 8.479, 20.721], [8.479, 3.15, 18.548], [7.142, 6.737, 22.483], [0.964, 8.632, 16.725], [0.523, 6.736, 21.012], [5.771, 6.732, 21.009], [3.188, 4.979, 22.117], [9.936, 3.36, 17.142], [6.138, 8.564, 16.805], [4.018, 9.606, 15.393], [10.127, 7.156, 15.0], [5.89, 3.251, 13.111], [0.604, 1.582, 16.942], [9.039, 3.984, 12.2], [6.145, 2.293, 11.968], [0.374, 8.593, 14.93], [3.736, 7.887, 17.723], [8.48, 10.375, 18.566], [4.532, 9.01, 14.08], [2.483, 0.503, 14.155], [8.552, 2.567, 12.762], [4.12, 3.41, 15.081], [5.117, 7.616, 13.798], [6.681, 9.876, 12.574], [8.584, 2.224, 15.234], [9.191, 6.052, 13.231], [9.713, 0.382, 13.764]]}, "structure_after_r2SCAN": {"cell_angstrom": [10.5, 10.5, 28.0], "elements": "Si O O Si O O O O O O O O O O Si O O O O Si O Si O Si O O O Si O O Si O Si Si O O O O O Si O O Si Si Si Si Si O O O O O O Si Si O O O Si Si Si Si O O O O O O Si Si O O O O Hf O O Hf Hf O O Hf O O O O O Hf Hf O O Hf Hf O O Hf O O O O O Hf O O O Hf Hf Hf O O Hf O O O Hf O O O O O O O O Hf O Hf Hf Hf Hf O O O O O O O O Hf Hf Hf Hf O O O O O O Be Be O O Be Ca Be O O O Be Ca Be", "tags": "1001111100110100100000001010110110011001000101000001100100111100111110012212212222211111122211212111212122211212122211221122112121112212122211111111111111111111", "positions_angstrom": [[5.553, 5.283, 10.117], [6.033, 1.217, 6.497], [3.886, 8.082, 8.813], [4.37, 3.818, 13.486], [0.536, 1.059, 12.707], [1.524, 8.785, 13.861], [10.092, 0.46, 10.078], [7.072, 4.827, 10.433], [4.447, 2.524, 8.224], [1.002, 2.716, 5.461], [3.199, 3.048, 12.572], [7.581, 2.331, 11.423], [8.086, 0.843, 8.183], [1.556, 7.398, 9.895], [3.244, 1.565, 8.754], [6.092, 9.52, 8.03], [0.706, 6.758, 12.11], [9.304, 9.105, 8.232], [6.905, 5.936, 6.226], [1.547, 9.244, 6.064], [5.449, 5.414, 8.476], [9.769, 4.477, 8.693], [0.288, 3.91, 7.593], [2.596, 6.413, 6.187], [8.044, 7.604, 12.248], [10.462, 9.365, 5.785], [7.91, 9.583, 10.32], [6.982, 0.121, 7.2], [4.1, 5.38, 13.22], [4.584, 4.048, 10.538], [2.14, 1.703, 6.075], [2.167, 4.824, 10.861], [4.443, 6.813, 12.598], [4.805, 9.402, 9.0], [7.857, 9.764, 6.131], [8.988, 3.309, 9.46], [3.118, 7.582, 12.086], [8.753, 5.523, 8.003], [1.642, 5.239, 5.589], [3.127, 3.517, 11.0], [5.622, 3.816, 6.325], [9.032, 7.354, 6.168], [8.516, 5.862, 6.439], [7.922, 9.124, 11.897], [4.952, 2.414, 6.673], [0.118, 10.514, 11.559], [9.152, 8.893, 6.597], [4.192, 6.049, 6.168], [2.104, 0.169, 5.523], [2.278, 7.878, 5.482], [9.487, 4.816, 5.578], [2.69, 2.206, 10.142], [1.237, 9.364, 11.382], [5.515, 5.344, 6.84], [2.284, 7.912, 8.565], [5.165, 9.368, 10.548], [2.138, 6.531, 7.742], [2.01, 1.713, 7.711], [8.852, 10.302, 9.23], [1.643, 8.146, 12.403], [1.12, 6.04, 10.662], [8.164, 3.718, 10.787], [3.814, 0.082, 8.591], [1.738, 9.137, 7.668], [10.392, 5.38, 9.89], [9.303, 9.935, 12.418], [5.252, 6.504, 11.179], [5.188, 1.35, 11.336], [5.274, 10.348, 11.824], [0.465, 4.179, 6.003], [3.65, 2.209, 5.726], [4.09, 10.064, 12.884], [7.021, 10.562, 22.325], [1.773, 3.551, 22.343], [7.176, 8.958, 18.254], [1.773, 10.556, 22.331], [4.216, 7.048, 22.392], [1.975, 8.906, 18.286], [5.646, 3.551, 20.851], [9.46, 3.555, 22.389], [7.02, 3.558, 22.319], [0.4, 10.556, 20.859], [9.462, 7.058, 22.383], [10.048, 10.233, 14.983], [8.887, 8.551, 17.336], [0.591, 10.549, 18.689], [6.005, 5.217, 16.572], [4.49, 3.521, 16.894], [7.115, 5.151, 18.241], [1.773, 7.058, 22.341], [4.217, 3.546, 22.387], [0.402, 3.557, 20.868], [1.984, 5.18, 18.266], [8.475, 1.69, 16.476], [9.786, 5.306, 20.573], [4.526, 10.612, 16.976], [1.809, 8.804, 20.379], [5.749, 1.8, 16.746], [5.852, 10.545, 18.715], [3.584, 5.58, 17.107], [7.057, 8.805, 20.374], [10.177, 7.062, 16.79], [9.784, 8.807, 20.567], [0.934, 7.05, 18.653], [1.812, 5.308, 20.386], [8.315, 8.806, 21.956], [3.065, 1.798, 21.964], [7.185, 1.797, 18.168], [3.116, 10.578, 18.461], [7.059, 5.314, 20.37], [1.944, 1.8, 18.206], [4.216, 10.548, 22.389], [8.81, 5.751, 17.441], [9.462, 10.556, 22.382], [8.312, 1.806, 21.953], [7.056, 1.807, 20.367], [3.23, 1.732, 16.628], [6.12, 7.038, 18.535], [9.785, 1.809, 20.569], [4.529, 1.799, 20.568], [3.126, 3.478, 18.424], [0.752, 5.193, 16.694], [4.534, 5.302, 20.576], [3.065, 8.798, 21.965], [5.824, 3.549, 18.693], [4.975, 7.056, 16.628], [8.312, 5.306, 21.956], [9.818, 10.593, 16.966], [5.647, 10.552, 20.857], [0.648, 3.602, 18.767], [9.01, 3.906, 15.238], [8.669, 1.715, 13.804], [1.809, 1.811, 20.379], [4.533, 8.8, 20.574], [8.34, 3.467, 18.374], [7.022, 7.057, 22.335], [0.873, 8.889, 16.614], [0.403, 7.057, 20.864], [5.652, 7.052, 20.862], [3.068, 5.299, 21.969], [9.822, 3.684, 16.994], [6.013, 8.88, 16.642], [3.846, 9.852, 15.33], [10.038, 7.402, 14.915], [5.826, 3.316, 13.084], [0.469, 1.89, 16.82], [9.044, 4.058, 12.127], [6.103, 2.362, 11.932], [0.343, 8.821, 14.872], [3.629, 8.133, 17.599], [8.346, 10.668, 18.44], [4.348, 9.124, 14.082], [2.488, 0.795, 13.959], [8.55, 2.663, 12.668], [3.999, 3.543, 15.004], [4.901, 7.654, 13.971], [6.663, 9.913, 12.577], [8.53, 2.45, 15.099], [9.17, 6.072, 13.279], [9.68, 0.531, 13.681]]}, "run_times": ["melt and quench of 2 cells with the learned potential PET-MAD, 64 runs (160 atoms): 3,147 to 11,234 s each on 4 vCPUs (AMD EPYC, Intel Xeon).", "r²SCAN relaxation, 128 runs (160 atoms): 100 to 1,109 s each on 16 vCPUs (AMD EPYC, Intel Xeon).", "HSE06 single point, 4 runs (160 atoms): 388 to 697 s each on 16 vCPUs (AMD EPYC, Intel Xeon)."]}